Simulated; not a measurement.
{"formula": "FeCoPt2", "space_group": "Pmm2", "property": "magnetic ground state among collinear orders", "method": {"name": "r²SCAN", "program": "dft", "known_error": "On metals of V to Ni other than oxides and halides in our tests, it told rightly whether a magnet has a net moment or is an antiferromagnet in 82 of 96, made strong magnets' net moments 14% too large on average, and gave moments to 13 of 22 that have no magnetic order. Its competing phases and elements may have used any of our builds. Put on one zero, their energies agreed within 0.13 meV per atom in nine of ten, but about one magnetic run in fifty ended in another state."}, "notes": ["The moments are spins alone, and a site's is that within a sphere whose radius is about 0.4 of its atom's shortest bond.", "A label such as Pt1 counts that element's sites, in the structure's order.", "The values with spin–orbit coupling rest on a further run, with no atom moved and the spins started along c. All the others leave it out.", "Moments that are too large can reverse the polarisation's sign, as they do in iron.", "r²SCAN puts the magnetic metals Cr, Fe and Co too low in energy beside many of their compounds, so one that has been made can seem unstable, most of all where that element is among its competing phases.", "In our tests r²SCAN made most magnetic metals' net moments too large, a few by over half. A weak moment can be several times too large, and even a large one may not be real."], "caution": "Some of these results are doubtful; see the notes after them.", "values": {"magnetic_order": "ferromagnetic", "kind_of_order_is_decided_in_this_method": true, "net_moment_μB_per_formula_unit": 6.05, "magnetisation_T": 1.29, "site_moments_μB": {"Fe": 3.32, "Co": 2.18, "Pt1": 0.43, "Pt2": 0.42}, "spin_polarisation_at_fermi_level_percent": -43, "with_spin_orbit": {"sizes_of_spin_moments_μB": {"Fe": 3.31, "Co": 2.17, "Pt": 0.42}, "net_spin_moment_μB_per_formula_unit": 6.02}, "without_it_on_the_same_k_points": {"sizes_of_spin_moments_μB": {"Fe": 3.32, "Co": 2.18, "Pt": 0.43}, "net_spin_moment_μB_per_formula_unit": 6.06}, "list_of_orders": [{"order": "parallel spins", "energy_meV_per_magnetic_atom": 0}, {"order": "spins opposed in none of the Co–Fe pairs at 2.67 Å, none of the Fe–Fe pairs at 2.72 Å, all of the Co–Fe pairs at 3.74 Å and all of the Fe–Fe pairs at 4.62 Å", "energy_meV_per_magnetic_atom": 46}, {"order": "spins opposed in none of the Co–Fe pairs at 2.67 Å, all of the Fe–Fe pairs at 2.72 Å, none of the Co–Fe pairs at 3.74 Å and none of the Fe–Fe pairs at 4.62 Å", "energy_meV_per_magnetic_atom": 117}, {"order": "spins opposed in all of the Co–Fe pairs at 2.67 Å, none of the Fe–Fe pairs at 2.72 Å, none of the Co–Fe pairs at 3.74 Å and all of the Fe–Fe pairs at 4.62 Å", "energy_meV_per_magnetic_atom": 147}, {"order": "Co opposed to Fe (spins opposed in all of the Co–Fe pairs at 2.67 Å, none of the Fe–Fe pairs at 2.72 Å, all of the Co–Fe pairs at 3.74 Å and none of the Fe–Fe pairs at 4.62 Å)", "energy_meV_per_magnetic_atom": 249}]}, "structure": {"cell": {"a": 2.722, "b": 4.33, "c": 4.621}, "sites": [["Fe", "1a", 0, 0, 0], ["Co", "1b", 0, 0.5, 0.339], ["Pt", "1c", 0.5, 0, 0.4814], ["Pt", "1d", 0.5, 0.5, 0.8475]], "relaxed_in": "r²SCAN", "starting_structure": "a calculated one from the Alexandria database"}, "ground_state": {"method": "r²SCAN", "program": "dft", "energy_above_hull_meV_per_atom": 45}, "notes_on_the_results": {"notes": ["By their coarse meshes of k-points, the list's energies can be several meV off.", "The polarisation is averaged over about 0.1 eV, and is negative since it favours the minority spin.", "The crystal lies 45 meV per atom above another structure of this formula, one from OQMD in space group P4/mmm.", "This is the lowest state found from 14 collinear starts. The list's distances and energies, per Fe or Co atom, are from rougher runs with fewer k-points, on the structure relaxed from parallel spins. With the two compared states relaxed and with the full k-points, the best other state lies 42 meV per Fe or Co atom higher. The list leaves out further states, from +149 up."]}}